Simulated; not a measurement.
{"formula": "ErPO4", "space_group": "I4_1/amd", "property": "point defect", "of": {"defect": "Ca on Er's site"}, "method": {"name": "HSE06 supercell at one k-point, with the atoms held where r²SCAN left them after a search in PBEsol, and corrected for its size", "program": "VASP 6.6.1, with our DFT code for the band gap and the permittivities, and pydefect 0.10.1 for the correction", "known_error": "Only two deep acceptors' levels were checked, which were 0.06 and 0.13 eV deeper than measured; it binds localised holes less deeply than our study in r²SCAN, by up to 2 eV in the widest gaps."}, "notes": ["Charges from +1 to −1 were calculated, in a supercell of 72 atoms whose images lie 9.7 Å apart. There, at one mean-value k-point, away from Γ, VASP relaxed eight defect structures with PBEsol, and then, with r²SCAN, the best at each charge that the defect held. A relaxation stops, often at its first step in the second functional, once it is predicted to gain under 4 meV more in the first or 8 meV in the second, and that gain is counted. One that runs out of steps may have up to 50 meV left. The size correction (after Kumagai and Oba) uses a static permittivity of 8.0 to 9.2 by axis.", "Only the nearest neighbours are listed, so longer bonds may be left out.", "The remaining notes are on the crystal's structure and ground state.", "Er is calculated as trivalent, with its 4f electrons held in the core, so their moment and levels are left out. Its PAW file is pslibrary's, regenerated with an added f projector that was set by agreement with VASP.", "The gap in r²SCAN is usually too narrow, but the 4f levels that are left out, above all Pr's and Tb's, can really lie inside a wide gap, and make the real one narrower still."], "caution": "Some of these results are doubtful; see the notes after them.", "structure": {"origin_choice": 2, "cell": {"a": 6.835, "c": 5.971}, "sites": [["Er", "4a", 0, 0.75, 0.125], ["P", "4b", 0, 0.25, 0.375], ["O", "16h", 0, 0.0741, 0.2138]], "relaxed_in": "r²SCAN", "starting_structure": "a measured one from the Crystallography Open Database"}, "values": {"host_band_gap_eV": 8.09, "stable_charges": [0, -1], "further_charges_may_be_stable": true, "transition_levels": [{"charges": "0/-1", "above_valence_band_eV": null, "below_conduction_band_eV": null}]}, "ground_state": {"method": "r²SCAN", "program": "our DFT code", "energy_above_hull_meV_per_atom": 0, "magnetic_order_without_4f_moments": "none"}, "notes_on_the_results": {"notes": ["VASP then ran HSE06 on two of the defect's structures and on the perfect cell, with the atoms held. Those are the states that were stable in r²SCAN or might become so, and the hybrid hasn't tested any other charge. The valence-band top is the perfect cell's highest level, moved by r²SCAN's step from its k-point to the true top, and the gap of 8.1 eV is HSE06's by our DFT code. The 4f electrons of Er are held in the core, so any band edge, level or trapping that they would bring is left out.", "As the Fermi level rises through the gap, the defect's charge goes from 0 to −1. (0/−1) isn't settled: at a charge of 0, the study in r²SCAN, with self-interaction taken out, traps its hole, and the hybrid binds it less than that study does, and by under 0.6 eV if at all, on a structure from that study. It isn't known whether the defect can turn positive.", "Counting from the valence-band top, the study from r²SCAN's energies, in the same gap, has (0/−1) at 1.20 eV. That study's energy at a charge of 0 isn't plain r²SCAN's, whose self-interaction tends to spread a carrier. The trapped hole's energy is taken from its orbital, as calculated in the same structure without that carrier.", "At a charge of −1, it has 8 O at 2.33 to 2.42 Å, where Er had 8 O at 2.28 to 2.35 Å.", "With self-interaction taken out, the study in r²SCAN traps a hole 1.20 eV from the valence-band top, at a charge of 0. Methods can differ by half an eV or more on such a carrier, even on one structure.", "These further numbers aren't settled. A state at a charge of 0 isn't counted, since a carrier is bound less than in r²SCAN with its self-interaction taken out. If it is counted, then by HSE06's own states, at 0 and −1, (0/−1) lies 0.42 eV above the valence-band top.", "No starting structure put a second hole into the first one's distortion, so a state with two may lie lower than any here, which would deepen its level or add one.", "HSE06 often makes so wide a gap too narrow, by a few tenths of an eV or, in the widest, by over 2 eV, so levels may lie further from one edge or both than is given, and one just inside the true gap may be missed.", "The remaining notes are on the crystal's structure and ground state.", "Learned potentials relaxed some other structures of this formula and put them higher, and DFT didn't calculate them, so one may still be lower."]}, "run_times": {"this_property": ["Our DFT code, r²SCAN single point (12 atoms, 4×4×4 k-mesh): 5 s on 4 vCPUs (Intel Xeon 6975P-C).", "Our DFT code, HSE06 single point with band energies (12 atoms, 32 k-points, bands at 1 k-point): 18 s on 16 vCPUs (AMD EPYC).", "Our DFT code, r²SCAN single point with band energies (12 atoms, 5×5×5 k-mesh, bands at 4 k-points): 6 s on 4 vCPUs (AMD EPYC).", "Our DFT code, r²SCAN DFPT Γ-point phonons, permittivity and Born charges with their ground state (12 atoms, 4×4×4 k-mesh): 47 s on 16 vCPUs (AMD EPYC).", "pydefect, finite-size charge corrections, 15 runs: 2 to 3 s each on 4 vCPUs (AMD EPYC), summing to 32 s.", "Its runs, timed or not, include those on the perfect crystal, and the semilocal search for the defect's structures."]}}